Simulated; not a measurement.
{"formula": "Sr2Pd2Si", "space_group": "C2/c", "property": "band gap", "method": {"name": "HSE06, without phonons or spin–orbit coupling", "program": "dft", "known_error": "In our tests HSE06 closed several narrow gaps, of up to 0.3 eV, and an optical one of 0.75 eV. A zero can also be false where the real crystal has a lower symmetry."}, "caution": "The crystal's structure or ground state is in some doubt; see the notes after the results.", "values": {"band_gap_eV": 0.0}, "structure": {"cell": {"a": 10.024, "b": 5.951, "c": 8.041, "beta": 101.57}, "sites": [["Sr", "8f", 0.1535, 0.1224, 0.1525], ["Pd", "8f", 0.1183, 0.3742, 0.5045], ["Si", "4e", 0, 0.5947, 0.25]], "relaxed_in": "r²SCAN", "starting_structure": "a calculated one from the Alexandria database"}, "ground_state": {"method": "r²SCAN", "program": "dft", "energy_above_hull_meV_per_atom": 51, "band_gap_eV": 0.0, "magnetic_order": "none"}, "notes_on_the_results": {"notes": ["The remaining notes are on the crystal's structure and ground state.", "The crystal lies 51 meV per atom above another structure of this formula, one built by analogy with a form of Sr₂Pd₂Al, in space group Fdd2."]}, "run_times": {"this_property": ["HSE06 single point with band energies (10 atoms, 75 k-points, bands at 16 k-points): 36 s on 16 vCPUs (AMD EPYC)."]}}